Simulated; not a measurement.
{"formula": "Bi2InO4F", "space_group": "C2/m", "property": "band gap under pressure", "method": {"name": "r²SCAN, from cells of slightly less and more volume with the shape and atoms relaxed, at 0 K", "program": "dft", "known_error": "In our tests of r²SCAN on nine mostly stiff crystals without moments, the gap's dE/d ln V was on average 1.0 eV from the measured one and its dE/dP 7 meV per GPa, though a soft crystal's error per GPa can be many times that."}, "notes": ["The slopes leave out spin–orbit coupling, which can change them.", "The remaining notes are on the crystal's structure and ground state.", "With spin–orbit coupling a gap in r²SCAN is usually too narrow, so it needn't be nearer the real one than the gap without."], "caution": "Some of these results are doubtful; see the notes after them.", "values": {"gap_slope_with_pressure_meV_per_GPa": -2.3, "gap_slope_with_log_volume_eV": 0.22, "least_direct_gap_slope_with_log_volume_eV": 0.16, "hydrostatic_bulk_modulus_GPa": 93.1}, "structure": {"cell": {"a": 10.642, "b": 3.423, "c": 6.812, "beta": 114.89}, "sites": [["Bi", "4i", 0.1958, 0, 0.7023], ["In", "2a", 0, 0, 0], ["O", "4i", 0.1746, 0, 0.3223], ["O", "4i", 0.377, 0, 0.034], ["F", "2d", 0, 0.5, 0.5]], "relaxed_in": "r²SCAN", "starting_structure": "a calculated one, made by putting other elements into a structure from the Materials Project or the Crystallography Open Database and relaxing it with the learned potential PET-OMat"}, "ground_state": {"method": "r²SCAN", "program": "dft", "energy_above_hull_meV_per_atom": 51, "band_gap_eV": 2.73, "band_gap_with_spin_orbit_eV": 2.51, "magnetic_order": "none"}, "notes_on_the_results": {"notes": ["With 2% less and more volume (steps of 0.02 in ln V), and the shape and atoms relaxed, the pressure changes by +2.01 and −1.71 GPa, which is a bulk modulus of 93.1 GPa. Each 1% of volume changes a by 0.47%, b by 0.22% and c by 0.48%, and the angles too.", "The r²SCAN gap changes by −3 meV when squeezed and by +6 meV when stretched, so dE/d ln V is 0.22 eV and dE/dP is −2.3 meV per GPa. The two sides differ, so that slope is rough.", "The least direct gap changes by −2 meV when squeezed and by +4 meV when stretched, so its dE/d ln V is 0.16 eV and its dE/dP is −1.7 meV per GPa.", "In this method a strain lowers the structure's energy, so it is mechanically unstable, and these results are for it with its symmetry kept.", "A slope of under 1 eV in the volume is within the method's error, so even its sign is unsure.", "The remaining notes are on the crystal's structure and ground state.", "Without spin–orbit coupling, a wide gap in r²SCAN of an oxide of Bi is typically within about 10% of the measured edge of absorption."]}, "run_times": {"this_property": ["r²SCAN relaxation in a fixed cell, 7 runs (8 atoms, 384 k-points): from 7 s (1 step) to 14 s (5 steps) on 16 vCPUs (AMD EPYC), summing to 80 s.", "r²SCAN single point with band energies, 3 runs (8 atoms, 108 k-points, bands at 89 k-points): 11 to 12 s each on 4 vCPUs (AMD EPYC), summing to 34 s.", "Together these used 24 vCPU-minutes."]}}